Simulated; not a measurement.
{"formula": "InAtBr", "space_group": "Cm", "property": "relaxed structure and formation energy", "method": {"name": "r²SCAN+rVV10", "program": "our DFT code", "known_error": "On compounds with a large volume per atom in our tests, it missed measured formation enthalpies by 0.06 eV per atom and volumes by 1.7% on average."}, "notes": ["A learned potential took the relaxation's first steps, and DFT finished it. No distortion of lower symmetry was looked for, except any that an order of spins or orbitals brings, so the crystal may be unstable against one.", "The values with spin–orbit coupling rest on a further run, with no atom moved. All the others leave it out. In our tests on six compounds, our DFT code and VASP differed by 0.01 eV per atom on average in the coupling's effect on the formation energy.", "The hull is built from a list of measured and predicted phases of these elements, in the same method. Most of those were relaxed by a learned potential and then loosely by DFT, which in a few left the potential's cell as it was.", "A label such as In1 counts that element's sites, in the structure's order.", "Nearly all the compounds of At from which the hull is built are copies of like elements' compounds, so a missing competing phase is likelier than usual.", "Spin–orbit coupling, left out unless a result names it, is strong in At. In our r²SCAN tests it raised four astatides' formation energies by 0.2 eV per At atom, lowered KAtF₄'s by as much, and narrowed the astatides' gaps by up to 0.9 eV.", "Astatine has no stable isotope, so this crystal is radioactive.", "The gap in r²SCAN+rVV10 is typically 20 to 30% too narrow, by our tests.", "With spin–orbit coupling a gap in r²SCAN+rVV10 is usually too narrow, so it needn't be nearer the real one than the gap without."], "caution": "Some of these results are doubtful; see the notes after them.", "values": {"formation_energy_eV_per_atom": -0.638, "energy_above_hull_meV_per_atom": 36, "band_gap_eV": 2.27, "gap_is_direct": false, "least_direct_gap_eV": 2.6, "density_g_per_cm3": 5.57, "volume_Å3_per_atom": 40.2, "magnetic_order": "none", "formation_energy_with_spin_orbit_eV_per_atom": -0.596, "band_gap_with_spin_orbit_eV": 1.93, "least_direct_gap_with_spin_orbit_eV": 2.21, "dimensions_of_bonding": 3, "is_polar": true, "nearest_neighbours_Å": {"In–Br": 2.55, "In–At": 2.8}, "neighbours": {"In1": "2 Br at 2.55 and 2.59 Å and 2 At at 2.80 Å [InBr₂At₂ tetrahedron, angles 98 to 115°]", "In2": "4 Br at 3.20 to 3.55 Å and 4 At (2 at 3.63 and 2 at 3.80 Å) [distorted InBr₄At₄ triangular dodecahedron]", "At": "3 In (1 at 2.80, 1 at 3.63 and 1 at 3.80 Å)", "Br1": "3 In (1 at 2.55, 1 at 3.20 and 1 at 3.49 Å)", "Br2": "4 In (1 at 2.59 and 3 at 3.50 to 3.64 Å)"}, "lowest_mixture_of_other_formulas": [{"formula": "In2At3", "space_group": "P2_12_12_1", "share_of_atoms": 0.556, "formation_energy_eV_per_atom": -0.407, "structure_is_by_analogy": true}, {"formula": "InBr3", "space_group": "C2/m", "share_of_atoms": 0.444, "formation_energy_eV_per_atom": -1.007, "structure_is_from": "the Materials Project"}], "energy_above_that_mixture_meV_per_atom": 36}, "structure": {"cell": {"a": 8.949, "b": 11.138, "c": 6.203, "beta": 128.73}, "sites": [["In", "2a", 0, 0, 0], ["In", "2a", 0.4647, 0, 0.9487], ["At", "4b", 0.1969, 0.212, 0.0804], ["Br", "2a", 0.6441, 0, 0.586], ["Br", "2a", 0.9658, 0, 0.3841]], "relaxed_in": "r²SCAN+rVV10", "before_relaxation": {"source": "a guess, made by putting other elements into another crystal's structure, with its cell estimated from like compounds, by learned potentials and a fit to DFT's volumes", "space_group": "P1", "cell": {"a": 6.662, "b": 6.671, "c": 7.247, "alpha": 112.17, "beta": 114.19, "gamma": 98.26}, "sites": [["In", "1a", 0, 0, 0], ["In", "1a", 0.4971, 0.4882, 0.9915], ["At", "1a", 0.384, 0.3716, 0.4114], ["At", "1a", 0.9513, 0.9699, 0.5847], ["Br", "1a", 0.0206, 0.6197, 0], ["Br", "1a", 0.6196, 0.0208, 0.0022]]}}, "notes_on_the_results": {"notes": ["The crystal's relaxation moved far from the starting structure.", "The crystal's relaxation began in space group P1 with 6 atoms in the primitive cell, and ended within 0.03 Å of the higher symmetry of space group Cm.", "Through its 2 Br, In1 shares an edge with 1 In, and corners with 2 In (In–Br–In 96 to 126°). Through its 4 Br, In2 shares an edge with 1 In, and corners with 6 In (In–Br–In 96 to 167°). That count leaves out At.", "The formation energy is relative to fcc In, solid At₂ (a calculated form, as the solid has never been made) and solid Br₂.", "Another structure of this formula, one built by analogy with a form of InIBr, in space group C2, lies 2 meV per atom above the crystal, which counts as a tie, and its volume is about 2% larger.", "No moments survive from a start with parallel spins.", "The band gap is indirect, from a point near k = (1, 0.13, −0.5) to a point near k = (0.5, 0.01, 0). The least direct gap lies at a point near k = (0.71, 0.14, −0.15). Here k is in the reciprocal axes of the conventional cell."]}, "run_times": {"relaxation_and_ground_state": ["The learned potential PET-MAD, first guess at the structure, which DFT may not use (6 atoms): 10 s on 4 vCPUs (Intel Xeon).", "Our DFT code, r²SCAN+rVV10 single point, 2 runs (6 atoms): 40 s (36 k-points) and 2.5 min (48 k-points, spin-polarised) on 4 vCPUs (Intel Xeon).", "Our DFT code, r²SCAN+rVV10 relaxation, unconverged, 3 runs (6 atoms): from 6.2 min (48 k-points, 40 steps) to 16 min (180 k-points, 30 steps) on 16 vCPUs (Intel Xeon), summing to 29 min.", "Our DFT code, r²SCAN+rVV10 relaxation, 2 runs (6 atoms, 2 steps): 23 s (45 k-points) and 58 s (180 k-points) on 16 vCPUs (Intel Xeon).", "Our DFT code, r²SCAN+rVV10 single point with band energies (6 atoms, 45 k-points, bands at 161 k-points): 36 s on 16 vCPUs (Intel Xeon).", "Our DFT code, r²SCAN+rVV10 single point with band energies, 2 runs (6 atoms, 45 k-points): 80 s (bands at 60 k-points) and 81 s (bands at 66 k-points) on 4 vCPUs (Intel Xeon).", "Our DFT code, r²SCAN+rVV10+SOC single point with band energies, 2 runs (6 atoms, 36 k-points): 46 s (bands at 17 k-points) and 8.5 min (with a search for the band edges over many further k-points) on 16 vCPUs (Intel Xeon).", "Together these used 11 vCPU-hours."]}}